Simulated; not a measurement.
{"formula": "HfPdSb", "space_group": "Pnma", "property": "electric field gradients and quadrupole couplings", "method": {"name": "r²SCAN", "program": "our DFT code", "known_error": "In our tests on 74 crystals, 83 quadrupole couplings of various elements lay typically 10% from the measured ones, and within 25% four times in five, though small ones can be far off."}, "notes": ["The gradients are for atoms at rest. Vzz is the tensor's principal value of largest size. A coupling is the size of eQVzz/h, for the isotope's tabulated quadrupole moment Q (Stone, IAEA, INDC(NDS)-0833, 2021).", "Spin–orbit coupling is left out, which can move the gradients at and beside Hf and Sb. In our tests it moved some heavy elements' by next to nothing, and Bi's in Bi₂Se₃ by over half.", "The gradient at Pd is what is left of large parts that cancel. In our repeats of gradients over 0.3 × 10²¹ V/m² that passed our other checks, our DFT code's and VASP's sizes differed by over a quarter at 3 of 36 sites of Pd and 12 of 55 of Pt."], "caution": "Some of these results are doubtful; see the notes after them.", "values": {"sites": {"Hf": {"Vzz_1e21_V_per_m2": -14.5, "asymmetry": 0.39, "isotope": "177Hf", "quadrupole_coupling_size_MHz": 1180, "highest_NQR_line_MHz": 249}, "Pd": {"Vzz_1e21_V_per_m2": -2.43, "asymmetry": 0.2, "isotope": "105Pd", "quadrupole_coupling_size_MHz": 38.8, "highest_NQR_line_MHz": 11.5}, "Sb": {"Vzz_1e21_V_per_m2": 10.9, "asymmetry": 0.81, "Vzz_axis": "at 24° to its shortest bond (to Pd)", "isotope": "121Sb", "quadrupole_coupling_size_MHz": 143, "highest_NQR_line_MHz": 39.0}}}, "structure": {"cell": {"a": 6.642, "b": 4.393, "c": 7.951}, "sites": [["Hf", "4c", 0.0166, 0.25, 0.2078], ["Pd", "4c", 0.1662, 0.25, 0.5754], ["Sb", "4c", 0.2578, 0.25, 0.9]], "relaxed_in": "r²SCAN", "starting_structure": "a calculated one from the Materials Cloud three-dimensional crystals database, as copied in the data set Massive Atomic Diversity"}, "ground_state": {"method": "r²SCAN", "program": "our DFT code", "energy_above_hull_meV_per_atom": 117, "magnetic_order": "none"}, "notes_on_the_results": {"notes": ["By Löwdin's projections, Sb's p orbital along the axis of Vzz holds 1.17 electrons, and the two across it 1.26 each on average. These counts move charge from anions to cations, so they compare only between sites with like neighbours, and to about 0.03 electron. In our tests an imbalance of under 0.2 electron followed the gradient poorly.", "At Hf and Pd, a coarser mesh of k-points may change the gradient by up to a quarter, or by 0.04 × 10²¹ V/m² where it is small.", "Where the asymmetry is near 1, Vzz's sign and axis say little."]}, "run_times": {"this_property": ["Our DFT code, r²SCAN single point with electric field gradients, 2 runs (12 atoms): 13 s (400 k-points) and 21 s (792 k-points) on 16 vCPUs (AMD EPYC).", "Our DFT code, r²SCAN single point (12 atoms, 400 k-points): 11 s on 16 vCPUs (AMD EPYC).", "Together these used 12 vCPU-minutes."]}}